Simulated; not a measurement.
{"formula": "BaSr3Ca2Mo2O12", "space_group": "R3m", "property": "relaxed structure and formation energy", "method": {"name": "r²SCAN", "program": "dft", "known_error": "On oxides and halides in our tests, it missed measured formation enthalpies by 0.07 eV per atom and volumes by 1% on average. Its competing phases and elements may have used any of our builds. Put on one zero, their energies agreed within 0.13 meV per atom in nine of ten, but about one magnetic run in fifty ended in another state."}, "notes": ["The hull is built from a list of measured and predicted phases of these elements, in the same method. Most of those were relaxed by a learned potential and then loosely by DFT, which in a few left the potential's cell as it was.", "In our tests the cohesive energies of 22 transition metals missed by 0.4 eV per atom on average, and a compound carries its elements' errors in proportion.", "A label such as Sr1 counts that element's sites, in the structure's order.", "Our list of phases has no other structure of this formula, so none was compared.", "The gap in r²SCAN is typically 20 to 30% too narrow, by our tests."], "caution": "Some of these results are doubtful; see the notes after them.", "structure": {"cell": {"a": 5.842, "c": 28.94}, "sites": [["Ba", "3a", 0, 0, -0.0011], ["Sr", "3a", 0, 0, 0.2416], ["Sr", "3a", 0, 0, 0.4948], ["Sr", "3a", 0, 0, 0.7472], ["Ca", "3a", 0, 0, 0.1242], ["Ca", "3a", 0, 0, 0.6242], ["Mo", "3a", 0, 0, 0.3753], ["Mo", "3a", 0, 0, 0.8747], ["O", "9b", 0.1568, 0.8432, 0.3394], ["O", "9b", 0.1559, 0.8441, 0.8376], ["O", "9b", 0.1798, 0.8202, 0.58], ["O", "9b", 0.1822, 0.8178, 0.0823]], "relaxed_in": "r²SCAN", "before_relaxation": {"source": "a calculated one from the Materials Project", "space_group": "R3m", "cell": {"a": 5.93, "c": 29.046}, "sites": [["Ba", "3a", 0, 0, 0], ["Sr", "3a", 0, 0, 0.2498], ["Sr", "3a", 0, 0, 0.4999], ["Sr", "3a", 0, 0, 0.7502], ["Ca", "3a", 0, 0, 0.1251], ["Ca", "3a", 0, 0, 0.6248], ["Mo", "3a", 0, 0, 0.3753], ["Mo", "3a", 0, 0, 0.8747], ["O", "9b", 0.1541, 0.8459, 0.3365], ["O", "9b", 0.1543, 0.8457, 0.8363], ["O", "9b", 0.1785, 0.8215, 0.5797], ["O", "9b", 0.1798, 0.8202, 0.0807]]}}, "values": {"formation_energy_eV_per_atom": -2.885, "energy_above_hull_meV_per_atom": 52, "cohesive_energy_eV_per_atom": 5.73, "band_gap_eV": 2.47, "density_g_per_cm3": 5.03, "volume_Å3_per_atom": 14.26, "magnetic_order": "none", "dimensions_of_bonding": 3, "is_polar": true, "nearest_neighbours_Å": {"Mo–O": 1.9, "Ca–O": 2.21, "Sr–O": 2.72, "Ba–O": 2.92}, "neighbours": {"Ba": "12 O (3 at 2.92, 6 at 2.93 and 3 at 3.04 Å) [BaO₁₂ cuboctahedron]", "Sr1": "12 O (3 at 2.72, 6 at 2.93 and 3 at 3.25 Å) [SrO₁₂ cuboctahedron]", "Sr2 and Sr3": "12 O at 2.75 to 3.06 Å [SrO₁₂ cuboctahedron]", "Ca1 and Ca2": "6 O at 2.21 to 2.27 Å [CaO₆ octahedron, angles 86 to 93°]", "Mo1 and Mo2": "6 O at 1.90 to 1.93 Å [MoO₆ octahedron]", "O1": "1 Mo at 1.90 Å, 1 Ca at 2.27 Å, 2 Sr at 2.80 and 3.25 Å and 2 Ba at 2.93 Å", "O2": "1 Mo at 1.91 Å, 1 Ca at 2.25 Å and 4 Sr (1 at 2.72, 2 at 2.94 and 1 at 3.05 Å)", "O3 and O4": "1 Mo at 1.91 to 1.93 Å, 1 Ca at 2.21 to 2.22 Å, 1 Ba at 2.92 to 3.04 Å and 3 Sr at 2.75 to 3.06 Å"}, "shortest_distances_of_other_pairs_Å": {"Sr–Ca": 3.4, "Sr–Mo": 3.46, "Ba–Ca": 3.58, "Ba–Mo": 3.6}, "lowest_mixture_of_other_formulas": [{"formula": "Sr2CaMoO6", "space_group": "P2_1/c", "share_of_atoms": 0.75, "formation_energy_eV_per_atom": -2.933, "structure_is_from": "the Materials Project"}, {"formula": "Ba2CaMoO6", "space_group": "Fm-3m", "share_of_atoms": 0.25, "formation_energy_eV_per_atom": -2.948, "structure_is_from": "the Materials Project"}], "energy_above_that_mixture_meV_per_atom": 52}, "notes_on_the_results": {"notes": ["DFT reaches this structure both by itself and after a learned potential has taken the relaxation's first steps. No distortion of lower symmetry was looked for, except any that an order of spins or orbitals brings, so the crystal may be unstable against one.", "Through its 12 O, Ba shares faces with 6 Sr, 4 Ca and 4 Mo, and corners with 6 Ba and 6 Sr. Through their 12 O, Sr1 and Sr3 each share faces with 3 Ba, 3 Sr, 4 Ca and 4 Mo, and corners with 12 Sr. Through its 12 O, Sr2 shares faces with 6 Sr, 4 Ca and 4 Mo, and corners with 6 Ba and 6 Sr. Through its 6 O, Ca1 shares faces with 1 Ba and 7 Sr, and corners with 6 Mo. Through its 6 O, Ca2 shares faces with 3 Ba and 5 Sr, and corners with 6 Mo. Through its 6 O, Mo1 shares faces with 3 Ba and 5 Sr, and corners with 6 Ca. Through its 6 O, Mo2 shares faces with 1 Ba and 7 Sr, and corners with 6 Ca.", "The formation energy is relative to bcc Ba, fcc Sr (ferromagnetic in r²SCAN, unlike the real metal; the moments lower that metal by about 8 meV per Sr atom), fcc Ca, bcc Mo and O₂ molecules.", "No moments survive from a start with parallel spins.", "Whether the band gap is direct is left open, since the calculated cell is nearly 2 copies of a smaller one, whose bands it folds together."]}, "run_times": {"relaxation_and_ground_state": ["The learned potential PET-MAD, first guess at the structure, which DFT may not use (20 atoms): 16 s on 4 vCPUs (AMD EPYC).", "r²SCAN single point, 3 runs (20 atoms): from 21 s (32 k-points, spin-polarised) to 36 s (196 k-points) on 4 vCPUs (Intel Xeon), summing to 88 s.", "r²SCAN relaxation, 2 runs (20 atoms): 11 s (32 k-points, 5 steps) and 31 s (25 k-points, 11 steps) on 4 vCPUs.", "r²SCAN single point with band energies, 3 runs (20 atoms, 32 k-points): from 15 s (bands at 20 k-points) to 33 s (bands at 40 k-points) on 4 vCPUs (Intel Xeon), summing to 76 s.", "Together these used 15 vCPU-minutes."]}}